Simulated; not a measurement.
{"formula": "CsSbF6", "space_group": "R-3", "property": "point defect", "of": {"defect": "interstitial H"}, "method": {"name": "r²SCAN supercell at one k-point, searched from several starting structures in PBEsol, corrected for its size, and set against HSE06's band edges", "program": "VASP 6.6.1, with our DFT code for the band edges and the permittivity, and pydefect 0.10.1 for the correction", "known_error": "Hydrogen's levels were 0.07 eV from measured ones on average in eight semiconductors, though in wide gaps it came out deep where a shallow state is also seen; formation energies were 0.5 eV off for Schottky and Frenkel pairs, nearly all in halides, and a like calculation of neutral oxygen vacancies was 0.8 eV off."}, "notes": ["Charges from +1 to −3 were calculated, in a supercell of 48 atoms whose images lie 9.5 Å apart. There, at one mean-value k-point, away from Γ, VASP relaxed 16 defect structures with PBEsol, and then, with r²SCAN, the best at each charge that the defect held. A relaxation stops, often at its first step in the second functional, once it is predicted to gain under 4 meV more in the first or 8 meV in the second, and that gain is counted. One that runs out of steps may have up to 50 meV left. The size correction (after Kumagai and Oba) uses a static permittivity of 4.6 to 4.8 by axis.", "A charge more negative than −1 would be unusual for this defect, and isn't counted. Its last electrons may be trapped on the host's atoms beside it. Whether a charge more negative than −1 is stable isn't known, since that turns on an energy that this method can't give.", "Only its likeliest places were calculated, so a lower one may have been missed. Only the nearest neighbours are listed, so longer bonds may be left out. HSE06 often makes so wide a gap too narrow, by a few tenths of an eV or, in the widest, by over 2 eV, so levels may lie further from one edge or both than is given, and one just inside the true gap may be missed. The edges' error also passes into the formation energies of charged states, and of those with a shallow or localised carrier.", "The remaining notes are on the crystal's structure and ground state.", "The gap of a halide in r²SCAN is typically 25 to 35% too narrow, by our tests."], "caution": "Some of these results are doubtful; see the notes after them.", "values": {"host_band_gap_eV": 7.85, "stable_charges": [1, 0, -1], "further_charges_may_be_stable": true, "transition_levels": [{"charges": "+1/0", "above_valence_band_eV": 5.56, "below_conduction_band_eV": 2.29}, {"charges": "0/-1", "above_valence_band_eV": 5.89, "below_conduction_band_eV": 1.96}], "formation_energy_with_fermi_level_at_valence_band_top_eV": {"+1": -3.56, "0": 2.01, "-1": 7.89}, "formation_energy_with_fermi_level_in_mid_gap_eV": 0.37, "growth_for_these_energies": {"favours_the_defect": "most", "chemical_potentials_from_elements_at_0_K_eV": {"H": -0.71}, "in_equilibrium_with": ["H₂ gas at 1000 K and 1 bar"]}, "unpaired_electrons": {"+1": 0, "0": 1, "-1": 0}, "capture_of_a_carrier": {"charge_before": 0, "captures": "hole", "zero_phonon_line_eV": 5.56, "relaxation_energy_eV": 2.39, "mean_phonon_energy_meV": 53, "huang_rhys_factor": null, "classical_barrier_to_nonradiative_capture_eV": 1.05, "emission_peak_if_radiative_eV": 3.17, "emission_width_at_300_K_eV": 0.95}}, "structure": {"cell": {"a": 7.867, "c": 8.088}, "sites": [["Cs", "3a", 0, 0, 0], ["Sb", "3b", 0, 0, 0.5], ["F", "18f", 0.051, 0.2156, 0.6376]], "relaxed_in": "r²SCAN", "starting_structure": "a measured one from the Crystallography Open Database"}, "ground_state": {"method": "r²SCAN", "program": "our DFT code", "energy_above_hull_meV_per_atom": 0, "magnetic_order": "none"}, "notes_on_the_results": {"notes": ["Aligned by the mean electrostatic potential, HSE06's valence-band top lies 1.15 eV below r²SCAN's, and its conduction-band bottom 0.44 eV above r²SCAN's, whose gap is 6.27 eV with the supercell's settings. These values leave out spin–orbit coupling, which hardly changes the ground state's gap. Unless it is said below, a deep level stays put while those edges move, so its depth changes by that edge's shift.", "At a charge of +1, it has 2 F at 1.13 to 1.18 Å. At a charge of 0, with one unpaired electron and 39% of the atoms' spin on one Sb, it has 1 F at 0.97 Å, and one F atom has moved 1.0 Å towards it. At a charge of −1, it has 1 F at 0.96 Å, and one F atom has moved 1.3 Å towards it. At a charge of −3, it has 2 F at 1.14 Å, and one F atom has moved 1.7 Å towards it.", "At a charge of 0 the defect can capture a hole from the valence-band top, which frees 5.56 eV. The atoms then move, by 8.3 amu^½ Å in mass-weighted distance, and give 2.39 eV to phonons, so the emission peaks at 3.17 eV. Of that relaxation, 0.46 eV is the correction for the cell's size, mostly for the ions' polarisation beyond it. The motion and its forces are only those within the cell. By the forces that set off that motion, the phonons' mean energy is 53 meV, and so the Huang–Rhys factor is 45. That makes the band 0.84 eV wide at half its height in the cold, and 0.95 eV at 300 K. The two states' parabolas cross 1.1 eV up, which is the classical barrier to capture without light. Any error in HSE06's gap passes into these energies. Stiff modes rule the phonons' mean energy, and far softer ones the atoms' motion, so that Huang–Rhys factor can't be trusted. The hole is taken from its band's edge, though by this method it first traps itself in this crystal, by 1.59 eV, which would lower the zero-phonon line by as much. In our tests in GaN, this method's emission peaks were 0.15 to 0.9 eV too low.", "These numbers aren't settled, and are only for information. With the Fermi level at the valence-band top, the formation energy came out at 15.66 eV at a charge of −2 and 23.35 eV at −3. Counted from the valence-band top, the runs put the level (−1/−3) at 7.73 eV.", "H₂ is taken as no richer than at 1000 K and 1 bar, and all else is at 0 K. Steam and hydrogen's other gaseous compounds are counted only as solids at 0 K, so in a crystal that hydrogen reduces easily the true formation energy is higher. With the Fermi level less than 3.56 eV above the valence-band top its energy is below zero, so it would form until it had pushed the Fermi level back."]}, "run_times": {"this_property": ["Our DFT code, r²SCAN single point (8 atoms, 81 k-points): 8 s on 4 vCPUs (Intel Xeon).", "Our DFT code, HSE06 single point with band energies (8 atoms, 54 k-points, bands at 1 k-point): 19 s on 16 vCPUs (AMD EPYC).", "Our DFT code, r²SCAN single point with band energies (8 atoms, 128 k-points, bands at 4 k-points): 13 s on 4 vCPUs (Intel Xeon).", "Our DFT code, r²SCAN DFPT Γ-point phonons, permittivity and Born charges with their ground state (8 atoms, 81 k-points, further k-points of its own for the field's response): 20 s on 16 vCPUs (AMD EPYC).", "pydefect, finite-size charge corrections, 21 runs: 1 to 3 s each on 4 vCPUs, summing to 42 s.", "Its runs, timed or not, include those on the perfect crystal, and any on an element, but not those behind its hull of competing phases."]}}